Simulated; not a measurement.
{"formula": "LaZnSi2", "space_group": "I4_1/amd", "property": "electric field gradients and quadrupole couplings", "method": {"name": "r²SCAN", "program": "dft", "known_error": "In our tests on 74 crystals, 83 quadrupole couplings of various elements lay typically 10% from the measured ones, and within 25% four times in five, though small ones can be far off."}, "notes": ["The gradients are for atoms at rest. Vzz is the tensor's principal value of largest size. A coupling is the size of eQVzz/h, for the isotope's tabulated quadrupole moment Q (Stone, IAEA, INDC(NDS)-0833, 2021). A site's number counts its element's sites in the structure's order."], "caution": "Some of these results are doubtful; see the notes after them.", "structure": {"origin_choice": 2, "cell": {"a": 4.224, "c": 35.661}, "sites": [["La", "8e", 0, 0.25, 0.301], ["Zn", "8e", 0, 0.25, 0.1258], ["Si", "8e", 0, 0.25, 0.7653], ["Si", "8e", 0, 0.25, 0.8308]], "relaxed_in": "r²SCAN", "starting_structure": "a guess, made by putting other elements into another crystal's structure, and relaxing or resizing it with learned potentials"}, "values": {"sites": {"La": {"Vzz_1e21_V_per_m2": 1.87, "asymmetry": 0.09, "Vzz_axis": "along c", "isotope": "139La", "quadrupole_coupling_size_MHz": 9.32, "highest_NQR_line_MHz": 2.0}, "Zn": {"Vzz_1e21_V_per_m2": 2.98, "asymmetry": 0.94, "isotope": "67Zn", "quadrupole_coupling_size_MHz": 8.8, "highest_NQR_line_MHz": 2.35}, "Si1": {"Vzz_1e21_V_per_m2": 2.53, "asymmetry": 0.85}, "Si2": {"Vzz_1e21_V_per_m2": 2.82, "asymmetry": 0.15}}}, "ground_state": {"method": "r²SCAN", "program": "dft", "energy_above_hull_meV_per_atom": 63, "magnetic_order": "none"}, "notes_on_the_results": {"notes": ["At Zn, Si1 and Si2, a coarser mesh of k-points may change the gradient by up to a quarter, or by 0.04 × 10²¹ V/m² where it is small.", "Where the asymmetry is near 1, Vzz's sign and axis say little."]}, "run_times": {"this_property": ["r²SCAN single point with electric field gradients (16 atoms, 675 k-points): 11 s on 16 vCPUs (AMD EPYC).", "r²SCAN single point with electric field gradients (16 atoms, 288 k-points): 24 s on 4 vCPUs (AMD EPYC).", "Together these used 4.5 vCPU-minutes."]}}